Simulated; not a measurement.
{"formula": "Hf2Pd3Zn2", "space_group": "C2/m", "property": "optical response and colour of a metal", "method": {"name": "r²SCAN", "program": "dft", "known_error": "In our tests on 21 metals, its reflectance near 633 nm missed the measured one by 4 percentage points in the median, but by 19 to 28 in copper, TiN and AuAl₂, and in an earlier test by 38 in VN."}, "notes": ["The spectrum is that of independent particles, without local fields or spin–orbit coupling. The free electrons' damping isn't calculated, but taken as 0.1 eV. The transitions between bands are smeared by 0.1 eV, and their lifetimes, which would smooth peaks and dips, are left out.", "A reflectance is a flat surface's at normal incidence, and the colour is that of its mirror reflection in daylight. They and ε are means over polarisations. The film is free-standing and has that mean ε, and the sunlight is AM1.5G. The sphere is far smaller than the wavelength, and a value for a range is a mean over photon energy. The dip is the lowest clear local minimum from 390 to 750 nm, and its place is only rough.", "The lowest plasmon is taken as the first energy at which ε₁ rises through zero with an ε₂ under 2, or under 5 if that zero is sharp. The strongest peak of energy loss can lie far higher. Over 8 eV ε₁ often grazes zero, so the plasmon can be many eV wide, and another zero could have counted. Its energy hasn't been tested against measurement."], "structure": {"cell": {"a": 7.97, "b": 4.656, "c": 7.429, "beta": 121.68}, "sites": [["Hf", "4i", 0.4237, 0, 0.1741], ["Pd", "2a", 0, 0, 0], ["Pd", "4i", 0.1928, 0, 0.7403], ["Zn", "4i", 0.2042, 0, 0.3995]], "relaxed_in": "r²SCAN", "starting_structure": "a calculated one from the Alexandria database"}, "values": {"unscreened_plasma_energy_of_free_electrons_eV": 3.42, "least_unscreened_plasma_energy_over_polarisations_eV": 3.2, "polarisation_of_plasmon_and_onset": "in the direction in which the crystal conducts best", "lowest_plasmon_eV": 11.8, "interband_onset_eV": null, "reflectance_percent": {"450 nm": 38, "550 nm": 48, "633 nm": 56, "650 nm": 57}, "permittivity_at_633_nm": {"ε1": -4.1, "ε2": 16}, "dip_in_reflectance": {"wavelength_nm": 420, "reflectance_percent": 33}, "interband_ε2": {"0.5 eV": 86, "0.75 eV": 55, "1 eV": 37, "1.25 eV": 28, "1.5 eV": 20, "2 eV": 15, "3 eV": 8.2, "5 eV": 14}, "plasmonic_quality_−ε1/ε2_at_633_nm": 0.26, "colour_CIELAB": {"L*": 75, "a*": 3, "b*": 11, "C*": 11}, "sunlight_absorbed_by_an_opaque_piece_percent": 43, "daylight_through_a_10_nm_film_percent": 34, "width_of_hyperbolic_range_eV": 0.0, "absorption_of_a_small_sphere_in_water_um2_per_um3": {"400 to 700 nm": 21, "700 to 1350 nm": 5.7}, "mean_interband_ε2_from_800_to_2500_nm": 42}, "ground_state": {"method": "r²SCAN", "program": "dft", "energy_above_hull_meV_per_atom": 69, "magnetic_order": "none"}, "notes_on_the_results": {"notes": ["The free electrons' plasma energy is 3.42 eV (3.8 perpendicular to the ab plane, 3.2 along a and 3.2 along b). The plasmon is given for light polarised in the direction in which the crystal conducts best. That polarisation's ε₁ first rises through zero at 2.28 eV, but with an ε₂ of 9.8 that is too damped to count as a plasmon. The lowest zero that is sharp, or has little loss, is the plasmon at 11.80 eV.", "Up to 8 eV, the mean ε₂ of the transitions between bands has a local peak of 14 at 5.1 eV. For light polarised in the direction in which the crystal conducts best, the ε₂ of the transitions between bands is already over 1 at 0.3 eV, the lowest energy that is looked at, so no onset is given. A clear window, in which it stays under 1 just above the plasmon, is looked for only where the plasmon lies under 5 eV.", "At 633 nm, depending on the polarisation, the reflectance runs from 55 to 58%, a contrast of 3 points.", "Between 0.5 and 5 eV, a small sphere of it in water absorbs with its most prominent peak at 2.76 eV, where its cross-section for each volume is 28 μm² per μm³ and ε is −0.47 + 8.3i for the polarisation that absorbs most. By 5 eV that cross-section has risen further, to 34. The sphere's plasmon needs ε₁ near −3.5 and a small ε₂.", "From 2.27 eV to 2.78 eV, ε₁ is negative for one polarisation and positive for another, and that is the widest of several such stretches. But to count as hyperbolic it has to be larger in size than ε₂ in both, and no such range is 0.05 eV wide. Within that stretch it comes nearest at 2.39 eV, where ε is −1.5 + 9.4i at 18° from a and 1.7 + 11i at 13° from c."]}, "run_times": {"this_property": ["r²SCAN single point with independent-particle optics (7 atoms, 576 k-points, 144-point k-mesh for the optics, 127 bands, k·p interpolation between the k-points): 2.0 min on 4 vCPUs (Intel Xeon)."]}}